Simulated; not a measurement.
{"formula": "Zr2Pd2Zn3", "space_group": "C2/m", "property": "relaxed structure and formation energy", "method": {"name": "r²SCAN", "program": "dft", "known_error": "On alloys and other crystals with few anions or none in our tests, it missed measured formation enthalpies by 0.05 eV per atom and volumes by 1.5% on average. Its competing phases and elements may have used any of our builds. Put on one zero, their energies agreed within 0.13 meV per atom in nine of ten, but about one magnetic run in fifty ended in another state."}, "notes": ["A learned potential took the relaxation's first steps, and DFT finished it. No distortion of lower symmetry was looked for, except any that an order of spins or orbitals brings, so the crystal may be unstable against one.", "The hull is built from a list of measured and predicted phases of these elements, in the same method. Most of those were relaxed by a learned potential and then loosely by DFT, which in a few left the potential's cell as it was.", "In our tests the cohesive energies of 22 transition metals missed by 0.4 eV per atom on average, and a compound carries its elements' errors in proportion.", "The states at the Fermi level are averaged over about 0.1 eV.", "A label such as Zn1 counts that element's sites, in the structure's order.", "The formation energy is relative to ω-Zr (lower in r²SCAN than its usual form), fcc Pd (ferromagnetic in r²SCAN, unlike the real metal; the moments lower that metal by about 10 meV per Pd atom) and hcp Zn.", "Our list of phases has no other structure of this formula, so none was compared."], "structure": {"cell": {"a": 9.183, "b": 4.313, "c": 6.321, "beta": 110.39}, "sites": [["Zr", "4i", 0.3548, 0, 0.2355], ["Pd", "4i", 0.351, 0, 0.7953], ["Zn", "2a", 0, 0, 0], ["Zn", "4i", 0.1103, 0, 0.4316]], "relaxed_in": "r²SCAN", "before_relaxation": {"source": "a calculated one from the Alexandria database", "space_group": "C2/m", "cell": {"a": 9.231, "b": 4.341, "c": 6.419, "beta": 110.51}, "sites": [["Zr", "4i", 0.3549, 0, 0.235], ["Pd", "4i", 0.3507, 0, 0.7971], ["Zn", "2a", 0, 0, 0], ["Zn", "4i", 0.1112, 0, 0.432]]}}, "values": {"formation_energy_eV_per_atom": -0.541, "energy_above_hull_meV_per_atom": 19, "cohesive_energy_eV_per_atom": 3.97, "band_gap_eV": 0.0, "states_at_fermi_level_per_eV_per_atom": 0.54, "unenhanced_sommerfeld_coefficient_mJ_per_K2_per_mol_of_atoms": 1.28, "density_g_per_cm3": 8.37, "volume_Å3_per_atom": 16.76, "magnetic_order": "none", "dimensions_of_bonding": 3, "is_polar": false, "nearest_neighbours_Å": {"Zn–Zn": 2.46, "Pd–Zn": 2.57, "Zr–Pd": 2.77}, "neighbours": {"Zr": "4 Pd (1 at 2.77, 1 at 2.78 and 2 at 2.83 Å), 8 Zn at 2.92 to 3.17 Å and 3 Zr (1 at 3.48 and 2 at 3.64 Å) [1 more Pd at 3.55 Å]", "Pd": "5 Zn (1 at 2.57, 2 at 2.64 and 2 at 2.68 Å), 4 Zr (1 at 2.77, 1 at 2.78 and 2 at 2.83 Å) and 1 Pd at 3.04 Å", "Zn1": "2 Zn at 2.56 Å, 4 Pd at 2.64 Å and 6 Zr (2 at 3.07 and 4 at 3.17 Å)", "Zn2": "2 Zn at 2.46 and 2.56 Å, 3 Pd (1 at 2.57 and 2 at 2.68 Å) and 5 Zr (1 at 2.92, 2 at 2.95 and 2 at 3.11 Å)"}, "lowest_mixture_of_other_formulas": [{"formula": "ZrPd2Zn", "space_group": "Pmmn", "share_of_atoms": 0.571, "formation_energy_eV_per_atom": -0.7, "structure_is_from": "OQMD"}, {"formula": "ZrZn2", "space_group": "Fd-3m", "share_of_atoms": 0.429, "formation_energy_eV_per_atom": -0.374, "structure_is_from": "the Materials Project"}], "energy_above_that_mixture_meV_per_atom": 19}, "notes_on_the_results": {"notes": ["The relaxed crystal is itself among the listed phases, one from Alexandria.", "No lower state came from starting with parallel or opposed spins."]}, "run_times": {"relaxation_and_ground_state": ["The learned potential PET-MAD, first guess at the structure, which DFT may not use (7 atoms): 19 s on 4 vCPUs (AMD EPYC).", "r²SCAN single point, 6 runs (7 atoms): from 9 s (288 k-points, light settings) to 29 s (288 k-points, spin-polarised, light settings) on 4 vCPUs (AMD EPYC), summing to 1.8 min.", "r²SCAN single point, 5 runs: from 9 s (7 atoms, 810 k-points) to 14 s (14 atoms, 144 k-points, spin-polarised, light settings) on 16 vCPUs (AMD EPYC), summing to 60 s.", "r²SCAN relaxation (7 atoms, 384 k-points, 6 steps): 8 s on 16 vCPUs (AMD EPYC).", "r²SCAN single point with band energies (7 atoms, 400 k-points, bands at 506 k-points): 11 s on 16 vCPUs (AMD EPYC).", "Together these used 29 vCPU-minutes."]}}